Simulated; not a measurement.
{"formula": "In", "space_group": "I4/mmm", "property": "thermal expansion", "method": {"name": "the quasi-harmonic approximation to first order (Grüneisen's relation), by finite displacements in r²SCAN", "program": "The DFT code for the forces and stresses, with our own scripts for the phonons and their sums", "known_error": "In our test of r²SCAN on 24 metals, mostly elements, which left out unsettled results, the mean coefficient near 300 K was typically 10% from the measured one, and nine in ten were within 27%."}, "structure": {"cell": {"a": 3.286, "c": 4.871}, "sites": [["In", "2a", 0, 0, 0]], "relaxed_in": "r²SCAN", "starting_structure": "a measured one from the Crystallography Open Database"}, "values": {"mean_linear_expansion_at_300_K_1e-6_per_K": null}, "measured": ["The measured bulk modulus is 41.8 GPa, at room temperature, by x-ray diffraction under pressure, on a powder (Takemura, Physical Review B, 1991).", "The measured heat capacity is 26.7 J/(K·mol of atoms), at 298.15 K, from a thermochemical table (quoted by the CRC Handbook of Chemistry and Physics, 2000).", "The measured linear thermal expansion is 32 × 10⁻⁶/K, at 293 K, from a compilation of the literature, on a polycrystal (assessed by Corruccini and Gniewek, NBS Monograph 29, 1961)."], "ground_state": {"method": "r²SCAN", "program": "dft", "energy_above_hull_meV_per_atom": 0, "magnetic_order": "none"}, "notes_on_the_results": {"notes": ["The expansion isn't settled, since under small strains and shifts of the atoms the energy didn't follow the forces, as happens when the electrons change their state. The numbers that follow may be far off, and aren't counted as results. The phonons are frozen waves at 24 special wavevectors, in supercells of up to 6 atoms, with the crystal pulled and pushed by up to 0.8%. The wavevectors were chosen by the learned potential PET-MAD, which gives 43.9 × 10⁻⁶/K for the mean coefficient, on a structure that the potential relaxed and DFT didn't.", "At 300 K the mean linear coefficient is 34.0 × 10⁻⁶/K: −21.6 across c and 145 along c. The mean coefficient is 32.0 at 100 K and 33.6 at 200 K. By 400 K its length along an axis has changed by over 1.7%, beyond which this first-order theory isn't trusted. At face value, and if the crystal stays solid, it gives 34.1 at 400 K, 34.2 at 500 K, 34.4 at 700 K, 34.5 at 1000 K, 34.7 at 1300 K and an average of 34.3 from 300 to 1000 K, which isn't counted as a result. The modes and the stiffness are kept as at 0 K, so above 300 K a real crystal's coefficient usually rises further than these do.", "At 300 K the coefficient is the mean Grüneisen parameter, 2.80, times the heat capacity, 1.57 J/(K cm³), over three times the bulk modulus, 43.3 GPa by Reuss's bound, all at the volume that zero-point motion gives at 0 K. The first two multiply to the thermal pressure coefficient, by which the pressure rises at fixed volume: 4.41 MPa/K. The full quasi-harmonic approximation, which lets the crystal soften as it swells, runs away by 300 K.", "The lowest third of the modes, at 30 cm⁻¹ on average, have a Grüneisen parameter of 3.31, and add 13.3 × 10⁻⁶/K to the mean coefficient. For the middle third (56 cm⁻¹) those are 2.70 and 10.8, and for the highest (93 cm⁻¹) 2.45 and 9.7. Each parameter may be off by 0.4 or more. The electrons add 0.1. No mode at these wavevectors has a negative Grüneisen parameter.", "If the cell were held, the thermal pressure would grow by 4.08 across c and 5.01 along c, in MPa/K. The compliances that turn that into strain, at the volume of 0 K, are S₁₁ + S₁₂ = 63.8, S₁₃ = −56.4 and S₃₃ = 121.0 per TPa.", "Zero-point motion changes the static crystal's volume by +0.45%, and warming to 300 K by a further +2.72%, which makes 27.14 Å³ per atom. The bulk modulus, 36.2 GPa in the static crystal, changes far more steeply with that than a crystal's usually does. So it isn't given when warm, and the coefficients, which are divided by it, are less sure. The heat capacity at 300 K is 25.0 J/(K·mol of atoms) at constant volume, and 27.2 at constant pressure. Of each, 0.3 is the electrons'.", "In DFT the crystal passes our test of stability at the wavevectors that give these numbers, near the volume that zero-point motion gives it. It is stable throughout the zone in the learned potentials PET-OMAD and PET-MAD, on structures that the potentials relaxed and DFT didn't. But in the learned potential PET-OMat, which relaxes the structure in place of DFT, the crystal has an imaginary mode of 20i cm⁻¹ at rest or under a slight strain. None of the distortions that DFT tried, frozen in with nothing relaxed, lowers its energy noticeably. If it has a very soft mode after all, so few wavevectors miss what that adds. In a metal the axes are much less sure than their mean. Left out are defects, melting and other changes of phase, and any anharmonicity beyond the modes' shift with strain.", "A separate calculation of its harmonic spectrum, by frozen waves, found no imaginary mode at its own wavevectors."]}, "run_times": {"this_property": ["The learned potential PET-OMAD, relaxation, and quasi-harmonic phonons in supercells (1-atom unit cell): 23 s on 4 vCPUs (Intel Xeon).", "The learned potential PET-MAD, relaxation, and quasi-harmonic phonons in supercells (1-atom unit cell): 25 s on 4 vCPUs (Intel Xeon).", "The learned potential PET-OMat, relaxation, and quasi-harmonic phonons in supercells (1-atom unit cell): 22 s on 4 vCPUs (Intel Xeon).", "The learned potential PET-MAD, search for soft phonons and shears in small supercells, with nothing relaxed (1-atom unit cell, 18 irreducible q-points): 17 s on 4 vCPUs (AMD EPYC).", "The learned potential PET-OMat, search for soft phonons and shears in small supercells, with nothing relaxed (1-atom unit cell, 18 irreducible q-points): 14 s on 4 vCPUs (AMD EPYC).", "r²SCAN single point, 2 runs (4 atoms, 2,000 k-points): 7 to 10 s each on 16 vCPUs (Intel Xeon).", "r²SCAN single point, 140 runs: from 3 s (1 atom, 21×21×21 k-mesh) to 76 s (3 atoms, 2,560 k-points) on 4 vCPUs, summing to 60 min.", "Together these used 4.2 vCPU-hours."]}}